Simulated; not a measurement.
{"formula": "Ca2CdBr6", "space_group": "C2/m", "property": "refractive index and optical absorption", "method": {"name": "r²SCAN+rVV10 by independent particles, moved to HSE06's gap, without excitons, local fields, phonons or spin–orbit coupling", "program": "dft", "known_error": "In our tests on 54 crystals with direct gaps over 1.2 eV, it missed the refractive index measured below the gap by 3% on average, while Abbe numbers were about a quarter too high, and absorption near the edge was often only half the measured."}, "notes": ["Local fields would lower the index and the absorption most for light polarised perpendicular to its layers. In our tests on four layered semiconductors, that index less the one within the layers was 0.2 to 0.6 too high, so a large birefringence may be half the real one, and a small one many times too small or of the wrong sign.", "The onsets rest on HSE06's gap, which is too narrow in such halides, and leave out excitons, which lower a real edge and so take back part of that error. In our tests on five, that gap lay from 1.5 eV under the measured edge of absorption to 0.3 above it.", "The remaining notes are on the crystal's structure and ground state.", "The gap of a halide in r²SCAN+rVV10 is typically 25 to 35% too narrow, by our tests."], "caution": "Some of these results are doubtful; see the notes after them.", "values": {"refractive_index_at_long_wavelengths": 1.85, "electronic_permittivity": 3.41, "refractive_index_at_589_nm": 1.89, "refractive_index_at_589_nm_by_polarisation": {"at 29° from a": 1.86, "at 41° from c": 1.9, "along b": 1.9}, "birefringence_at_long_wavelengths": 0.034, "birefringence_at_589_nm": 0.037, "abbe_number": 30, "onset_of_direct_absorption_at_1_per_μm_eV": 4.57, "onset_above_band_gap_eV": 0.2, "onset_of_direct_absorption_at_10_per_μm_eV": 5.23, "direct_absorption_at_589_nm_per_μm": 0, "efficiency_of_an_ideal_solar_cell_0.5_μm_thick_by_direct_absorption_percent": 0.0}, "structure": {"cell": {"a": 14.457, "b": 4.135, "c": 9.541, "beta": 101.88}, "sites": [["Ca", "4i", 0.335, 0, 0.6711], ["Cd", "2a", 0, 0, 0], ["Br", "4i", 0.0233, 0, 0.2972], ["Br", "4i", 0.3062, 0, 0.3619], ["Br", "4i", 0.366, 0, 0.9802]], "relaxed_in": "r²SCAN+rVV10", "starting_structure": "a calculated one from the Alexandria database"}, "ground_state": {"method": "r²SCAN+rVV10", "program": "dft", "energy_above_hull_meV_per_atom": 10, "magnetic_order": "none"}, "notes_on_the_results": {"notes": ["Every transition is moved up by 0.67 eV, which makes the least direct gap 4.37 eV, as in HSE06. That is also its band gap.", "The transition across r²SCAN+rVV10's least direct gap, at Γ, is allowed: its Kane energy 2|p|²/m is 1.22 eV, as a mean over polarisations.", "Some polarisation reaches 1 per μm at 4.40 eV, and at 4.71 eV all of them do, a spread of 0.31 eV. The first polarisation lies at 27° from a and the last along b, 90° apart.", "Up to 11 eV, the mean ε₂, smoothed by 0.1 eV, has peaks of 5.4 at 7.5 eV and 6.2 at 8.8 eV.", "Spin–orbit coupling, which is left out, narrows the band gap by 0.10 eV, and may move the onsets by as much."]}, "run_times": {"this_property": ["HSE06 single point with band energies (9 atoms, 25 k-points, bands at 6 k-points): 12 s on 16 vCPUs (Intel Xeon).", "r²SCAN+rVV10 single point with independent-particle optics (9 atoms, 60 k-points, 100 bands, k·p interpolation between the k-points): 1.7 min on 4 vCPUs (Intel Xeon).", "r²SCAN+rVV10 single point with independent-particle optics (9 atoms, 60 k-points, 1 k-point for the optics, 34 empty bands): 35 s on 4 vCPUs (Intel Xeon).", "Together these used 12 vCPU-minutes."]}}